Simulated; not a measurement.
{"formula": "Be4Si2O7(OH)2", "space_group": "Cmc2_1", "property": "the elastic constants, and the bulk, shear and Young's moduli, in HSE06", "method": {"name": "small strains in HSE06, starting from the crystal as relaxed in HSE06", "program": "dft", "run_in": "HSE06", "as_run": ["The DFT code strained the relaxed crystal in HSE06. Its stresses are corrected for a coarse k-mesh by runs of r²SCAN."], "by_quantity": ["bulk modulus: HSE06, Hill's mean"], "in_general": "The crystal is relaxed in HSE06, with D3 dispersion if its ground state is in HSE06+D3 or has layers, chains or molecules, and strained slightly along each independent direction, in its magnetic order. Each cell's atoms are relaxed on a coarse k-mesh, and r²SCAN's change of stress on a fine one corrects for that, except in magnetic, correlated or nearly gapless insulators. The moduli are Hill's means at 0 K. The DFT code relaxes the crystal and each strained cell's atoms, and gives the stresses. Our own scripts combine them and fit the constants."}, "notes": ["The DFT code strained the relaxed crystal in HSE06. Its stresses are corrected for a coarse k-mesh by runs of r²SCAN."], "structure": {"cell": {"a": 8.722, "b": 15.313, "c": 4.572}, "sites": [["Be", "8b", 0.1732, 0.0521, 0], ["Be", "8b", 0.1747, 0.2804, 0.4947], ["H", "4a", 0, 0.1315, 0.801], ["H", "4a", 0, 0.2017, 0.2881], ["Si", "8b", 0.1757, 0.3853, 0.9965], ["O", "4a", 0, 0.0861, 0.9463], ["O", "4a", 0, 0.2468, 0.4347], ["O", "4a", 0, 0.4132, 0.9392], ["O", "8b", 0.2096, 0.2911, 0.843], ["O", "8b", 0.2116, 0.0425, 0.3482], ["O", "8b", 0.2129, 0.3753, 0.3432]], "relaxed_in": "HSE06", "starting_structure": "a measured one from the Crystallography Open Database"}, "values": {"bulk_modulus_in_HSE06_in_GPa": 79, "shear_modulus_in_HSE06_in_GPa": 79, "Young's_modulus_in_HSE06_in_GPa": 177}, "notes_on_the_results": {"notes": ["Elastic constants in GPa (atoms relaxed under strains of about 1%, x along a and y in the plane of a and b): C₁₁ = 239, C₁₂ = 14.3, C₁₃ = 27.5, C₂₂ = 143, C₂₃ = 14.4, C₃₃ = 237, C₄₄ = 94.1, C₅₅ = 58.8, C₆₆ = 65.4.", "A polycrystal, by Hill's mean: bulk modulus 78.7 GPa, shear modulus 78.8 GPa, Young's modulus 177 GPa, Poisson's ratio 0.12.", "Held at HSE06's lattice and not its own, and with its atoms relaxed, r²SCAN gives a bulk modulus of 74.9 GPa and a shear modulus of 78.6 GPa."]}, "run_times": {"this_calculation": ["r²SCAN relaxation in a fixed cell for the elastic constants, 7 runs (34 atoms, 64 k-points): from 14 s (5 steps) to 33 s (6 steps) on 16 vCPUs (AMD EPYC), summing to 2.4 min.", "HSE06 relaxation in a fixed cell for the elastic constants, 6 runs (34 atoms, 12 k-points): from 12 s (3 steps) to 20 s (4 steps) on 16 vCPUs, summing to 98 s.", "r²SCAN single point for the elastic constants, 6 runs (34 atoms, 12 k-points): 7 to 8 s each on 4 vCPUs (AMD EPYC), summing to 44 s.", "r²SCAN single point for the elastic constants, 6 runs (34 atoms, 64 k-points): 7 to 14 s each on 16 vCPUs, summing to 55 s.", "Together these used 82 vCPU-minutes."]}}